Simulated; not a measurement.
{"formula": "YFeIrGe2", "space_group": "I-4m2", "property": "magnetocrystalline anisotropy and orbital moments", "method": {"name": "r²SCAN with spin–orbit coupling, in the projected form, by second variation, summed by tetrahedra", "program": "dft", "known_error": "On 20 ferromagnetic metals in our tests, given their measured structures and orders, it had the measured easy direction for 16 and the anisotropy constant within a factor of two for 10, but another order can reverse its sign. r²SCAN has no unique form for spins that can tilt. On 60 random magnets with small cells, in the DFT code but with smearing, older PAW data and coarser k-meshes, the spin–orbit part in its multicollinear form, which we trust less, differed from the projected form's by a median of 21%, and had the other sign for 6. In the projected form, second variation came within 10% of self-consistent runs for 56 of the 58 of those that had both."}, "notes": ["In the calculated order, spins are opposed in half of the Fe–Fe pairs at 4.04 Å and in all at 5.72 Å. The real crystal's pattern can be another.", "With so heavy an element, second variation can be a third off a self-consistent result.", "The anisotropy is for 0 K, and includes the dipolar energy. We haven't tested the orbital moments against measurements.", "The remaining notes are on the crystal's structure and ground state.", "r²SCAN puts the magnetic metals Cr, Fe and Co too low in energy beside many of their compounds, so one that has been made can seem unstable, most of all where that element is among its competing phases.", "r²SCAN can give a metal moments that are too large, or that the real one lacks, and can choose the wrong order."], "caution": "The crystal's structure or ground state is in some doubt; see the notes after the results.", "values": {"anisotropy_constant_MJ_per_m3": 1.76, "anisotropy_energy_meV_per_magnetic_atom": 0.94, "easy_axis": "b", "hard_axis": "[1 0 0.91]", "direction_is_clear_of_the_k_point_error": true, "orbital_moments_μB": {"spins along b": {"Y": -0.001, "Fe": 0.106}, "spins along [1 0 −0.16]": {"Y": -0.006, "Fe": 0.072}}}, "structure": {"cell": {"a": 4.043, "c": 10.481}, "sites": [["Y", "2a", 0, 0, 0], ["Fe", "2c", 0, 0.5, 0.25], ["Ir", "2d", 0, 0.5, 0.75], ["Ge", "4e", 0, 0, 0.3805]], "relaxed_in": "r²SCAN", "starting_structure": "a calculated one from the Alexandria database"}, "ground_state": {"method": "r²SCAN", "program": "dft", "energy_above_hull_meV_per_atom": 80, "magnetic_order": "antiferromagnetic"}, "notes_on_the_results": {"notes": ["Spin–orbit coupling is added to the collinear state by second variation. In r²SCAN the spin moments within atomic spheres are Fe ±2.47; Ge ±0.03 and 0.00 μB.", "The easiest direction is b. Spins along [1 0 −0.16] cost 0.94 meV per magnetic atom more, and along [1 0 0.91], the hardest, 2.08. The barrier between the first two is K = 1.76 MJ/m³, to within about 0.10 from the k-points and how they are summed. The order has less symmetry than the crystal, and this is for the domain whose spins are reversed by the shortest step along a and kept by that along b.", "In meV per magnetic atom, the energy along [1 0 −0.16] less that along b is made of +0.88 from spin–orbit coupling in second variation with smearing, +0.04 from removing the smearing and +0.02 from the dipolar fields between the atoms (without a sample's shape). Half the change in each element's spin–orbit energy is Y +0.01, Fe +0.28, Ir +0.58, Ge +0.02. That splits what two elements cause together equally between them, and would add up to the first part if second order were exact.", "Orbital moments are means over a site's atoms, projected on orthogonalised (Löwdin) atomic orbitals, in second variation, and positive where parallel to the atom's spin.", "The dipolar part is summed over the spin density of the run without spin–orbit coupling. It leaves out each atom's field on itself, taking an atom to be all the points that lie nearest to it.", "In its projected form, r²SCAN sees the spin density only along the direction that is being tested, so a tilt of the spins away from that direction has no exchange field.", "The finest k-mesh has 6,480 points. The directions' energies are summed on it by tetrahedra, which have no smearing but converge more slowly with the k-mesh. The density, the spin and orbital moments and the elements' shares have a Gaussian smearing of 0.1 eV. The PAW data and the cutoff, of 627 eV, are the defaults of the DFT code.", "The remaining notes are on the crystal's structure and ground state.", "In its magnetic order, a distortion strains the crystal by up to 1.1% and shifts atoms by up to 0.06 Å, which is averaged out in the structure that is given."]}, "run_times": {"this_property": ["r²SCAN single point (10 atoms, 240 k-points, spin-polarised): 40 s on 8 vCPUs (Intel Xeon).", "NumPy and SciPy, dipolar sum over the spin density: 4 s on 8 vCPUs (Intel Xeon).", "r²SCAN single point with force-theorem magnetic anisotropy, continued from the converged state, 2 runs (10 atoms, 240 k-points, spin-polarised): 17 min (1,920-point k-mesh for the non-self-consistent bands) and 44 min (6,480-point k-mesh for the non-self-consistent bands) on 8 vCPUs (Intel Xeon).", "Together these used 8.2 vCPU-hours."]}}